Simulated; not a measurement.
{"formula": "CsGeB3O7", "space_group": "Pna2_1", "property": "relaxed structure and ground state", "method": {"name": "AM05", "program": "VASP 6.6.1", "in_general": "The crystal is relaxed with density functional theory in VASP, a plane-wave PAW code, using AM05, a GGA functional, with spin. DFT starts from a learned potential's guess (PET-MAD or PET-OMat) where that lies near the starting structure, and from the starting structure too where the guess goes far. A few collinear magnetic orders are tried wherever a moment survives, and the relaxation keeps the starting symmetry unless such an order lowers it. All this is at 0 K, for perfectly ordered crystals, without zero-point energy, spin–orbit coupling, a Hubbard U or long-range dispersion forces. VASP gives the energies, forces and stresses, and our own optimiser moves the atoms and the cell, with the stress corrected for the finite cutoff."}, "values": {"volume_Å3_per_atom": 14.35, "density_g_per_cm3": 3.37, "band_gap_eV": 4.81, "least_direct_gap_eV": 4.81, "magnetic_order": "none"}, "structure": {"cell": {"a": 9.638, "b": 10.148, "c": 7.044}, "sites": [["Cs", "4a", -0.0019, 0.1779, 0], ["Ge", "4a", 0.2254, 0.3876, 0.4854], ["B", "4a", 0.0477, 0.7127, 0.9534], ["B", "4a", 0.1575, 0.5618, 0.1893], ["B", "4a", 0.1756, 0.5082, 0.8584], ["O", "4a", 0.0826, 0.6705, 0.1474], ["O", "4a", 0.0987, 0.6144, 0.8117], ["O", "4a", 0.1087, 0.8428, 0.9133], ["O", "4a", 0.1025, 0.2685, 0.4316], ["O", "4a", 0.1914, 0.5419, 0.377], ["O", "4a", 0.2031, 0.4761, 0.0488], ["O", "4a", 0.2349, 0.4217, 0.732]], "relaxed_in": "AM05", "starting_structure": "a measured one from the Crystallography Open Database", "before_relaxation": {"space_group": "Pna2_1", "cell": {"a": 9.542, "b": 9.823, "c": 7.009}, "sites": [["Cs", "4a", 0.0035, 0.173, 0], ["Ge", "4a", 0.2301, 0.3904, 0.4883], ["B", "4a", 0.0394, 0.7178, 0.9548], ["B", "4a", 0.1524, 0.5646, 0.1914], ["B", "4a", 0.1749, 0.5109, 0.8611], ["O", "4a", 0.0742, 0.6744, 0.1482], ["O", "4a", 0.0919, 0.6163, 0.8131], ["O", "4a", 0.1014, 0.8522, 0.9145], ["O", "4a", 0.1125, 0.2635, 0.432], ["O", "4a", 0.1875, 0.5469, 0.3796], ["O", "4a", 0.2008, 0.4781, 0.0514], ["O", "4a", 0.2386, 0.4247, 0.7342]]}}, "measured": ["Measured at an unlisted temperature: a = 9.542 Å, b = 9.823 Å and c = 7.009 Å (Kong et al., Inorganic Chemistry, 2008; COD 4306484). The relaxed volume is 4.9% larger. In the measured cell, the relaxed fractional coordinates put every atom within 0.12 Å of its measured place."], "notes_on_the_results": {"notes": ["Relaxed CsGeB₃O₇: space group Pna2_1, 48 atoms in the primitive cell, 14.35 Å³ per atom, 3.37 g/cm³", "Neighbours: Cs has 11 O at 3.02 to 3.86 Å [1 more O at 4.01 Å]. Ge has 4 O (1 at 1.73, 1 at 1.74 and 2 at 1.77 Å) [GeO₄ tetrahedron, angles 105 to 113°]. B1 has 4 O (3 at 1.47 and 1 at 1.49 Å). B2 and B3 have 3 O at 1.35 to 1.41 Å. O1 and O2 have 2 B at 1.35 to 1.49 Å (123 to 124° apart) and 1 Cs at 3.02 to 3.18 Å. O3 and O7 have 1 B at 1.37 to 1.47 Å, 1 Ge at 1.74 to 1.77 Å (B–O–Ge 123 to 137°) and 2 Cs (1 at 3.10 to 3.32 and 1 at 3.62 to 3.86 Å). O4 has 1 B at 1.47 Å, 1 Ge at 1.73 Å (B–O–Ge 124°) and 1 Cs at 3.33 Å. O5 has 1 B at 1.38 Å, 1 Ge at 1.77 Å (B–O–Ge 126°) and 2 Cs at 3.41 and 3.49 Å. O6 has 2 B at 1.39 and 1.41 Å (118° apart) and 2 Cs at 3.26 and 3.63 Å. The shortest Cs–B distance is 3.41 Å and Cs–Ge 3.97 Å.", "Elemental O couldn't be calculated in AM05, so there is no formation energy.", "Magnetism: no moments survive from a start with parallel spins.", "Band gap (AM05): 4.81 eV, direct, at Γ."]}, "run_times": {"this_calculation": ["The learned potential PET-MAD, first guess at the structure, which DFT may not use (48 atoms): 22 s on 4 vCPUs (AMD EPYC).", "VASP, AM05 single point, 2 runs (48 atoms): 5.3 min (12 k-points, spin-polarised, light settings) and 6.2 min (45 k-points) on 32 vCPUs (AMD EPYC).", "The learned potential PET-OMat, finite-difference Hessian to precondition DFT's relaxation (48 atoms): 19 s on 4 vCPUs (AMD EPYC).", "VASP, AM05 relaxation (48 atoms, 12 k-points, 6 steps): 14 min on 32 vCPUs (AMD EPYC).", "VASP, AM05 single point with band energies (48 atoms, 16 k-points, bands at 51 k-points): 14 min on 32 vCPUs (Intel Xeon).", "Together these used 21 vCPU-hours."]}}